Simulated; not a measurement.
{"formula": "K4LiPa3S8", "space_group": "R-3m", "property": "relaxed structure and formation energy", "method": {"name": "r²SCAN+rVV10", "program": "dft", "known_error": "On compounds of Pa to Cm in our tests, with or without rVV10, it missed over 50 measured formation enthalpies by 0.07 to 0.08 eV per atom and 147 volumes by 2.2% on average. Its competing phases and elements may have used any of our builds. Put on one zero, their energies agreed within 0.13 meV per atom in nine of ten, but about one magnetic run in fifty ended in another state."}, "notes": ["A learned potential took the relaxation's first steps, and DFT finished it. No distortion of lower symmetry was looked for, except any that an order of spins or orbitals brings, so the crystal may be unstable against one.", "The values with spin–orbit coupling rest on a further run, with no atom moved and the spins started along c. All the others leave it out. With Pa to Cm we haven't tested the coupling's effect on the formation energy against measurement, and it can differ much between functionals and between programs.", "The hull is built from a list of measured and predicted phases of these elements, in the same method. Most of those were relaxed by a learned potential and then loosely by DFT, which in a few left the potential's cell as it was.", "In our tests the cohesive energies of Th to Cm missed by up to 1 eV per atom.", "The states at the Fermi level are averaged over about 0.1 eV.", "A label such as K1 counts that element's sites, in the structure's order.", "The formation energy is relative to bcc K, bcc Li, tetragonal Pa and orthorhombic S₈.", "Our list of phases has no other structure of this formula, so none was compared.", "Few compounds of Pa have been made, so a missing competing phase is likelier than usual.", "A partly filled 5f shell has several states in r²SCAN, and a calculation can end in one that is up to 0.1 eV per atom above the lowest, with another gap and another ranking of the magnetic orders.", "The moments on protactinium are the spins alone, without the orbital moment, which opposes the spin and is usually as large or larger. The real moments on protactinium, and their order, may be quite different, or they may vanish.", "Protactinium has no stable isotope, so this crystal is radioactive.", "r²SCAN puts the filled 5f levels of protactinium too high and the empty ones too low, which can close a gap, and then makes its magnetic order unreliable.", "r²SCAN+rVV10 can give a metal moments that are too large, or that the real one lacks, and can choose the wrong order."], "caution": "Some of these results are doubtful; see the notes after them.", "values": {"formation_energy_eV_per_atom": -1.749, "energy_above_hull_meV_per_atom": 44, "cohesive_energy_eV_per_atom": 4.91, "band_gap_eV": 0.0, "states_at_fermi_level_per_eV_per_atom": 0.4, "unenhanced_sommerfeld_coefficient_mJ_per_K2_per_mol_of_atoms": 0.93, "density_g_per_cm3": 4.48, "volume_Å3_per_atom": 25.76, "magnetic_order": "ferromagnetic", "kind_of_order_is_decided_in_this_method": false, "net_moment_μB_per_formula_unit": 4.0, "formation_energy_with_spin_orbit_eV_per_atom": -1.749, "band_gap_with_spin_orbit_eV": 0.0, "states_at_fermi_level_with_spin_orbit_per_eV_per_atom": 0.4, "dimensions_of_bonding": 3, "is_polar": false, "nearest_neighbours_Å": {"Pa–S": 2.75, "Li–S": 2.81, "K–S": 3.14}, "neighbours": {"K1": "6 S at 3.14 Å [KS₆ octahedron, angles 78 to 102°]", "K2": "6 S (2 at 3.16 and 4 at 3.19 Å) [KS₆ octahedron, angles 79 to 101°]", "Li": "6 S at 2.81 Å [LiS₆ octahedron, angles 86 to 94°]", "Pa": "6 S (4 at 2.75 and 2 at 2.78 Å) [PaS₆ octahedron, angles 86 to 94°]", "S1": "3 Pa at 2.78 Å and 3 K at 3.16 Å", "S2": "2 Pa at 2.75 Å, 1 Li at 2.81 Å and 3 K (1 at 3.14 and 2 at 3.19 Å)"}, "lowest_mixture_of_other_formulas": [{"formula": "K2PaS3", "space_group": "C2/m", "share_of_atoms": 0.75, "formation_energy_eV_per_atom": -1.804, "structure_is_from": "Alexandria"}, {"formula": "Pa2S3", "space_group": "Pnma", "share_of_atoms": 0.156, "formation_energy_eV_per_atom": -1.912, "structure_is_by_analogy": true}, {"formula": "Li2S", "space_group": "Fm-3m", "share_of_atoms": 0.094, "formation_energy_eV_per_atom": -1.511, "structure_is_from": "the Materials Project"}], "energy_above_that_mixture_meV_per_atom": 44}, "structure": {"cell": {"a": 8.071, "c": 21.92}, "sites": [["K", "3a", 0, 0, 0], ["K", "9e", 0.5, 0, 0], ["Li", "3b", 0, 0, 0.5], ["Pa", "9d", 0.5, 0, 0.5], ["S", "6c", 0, 0, 0.236], ["S", "18h", 0.163, 0.837, 0.0983]], "relaxed_in": "r²SCAN+rVV10", "before_relaxation": {"source": "a calculated one from the Alexandria database", "space_group": "R-3m", "cell": {"a": 8.107, "c": 22.163}, "sites": [["K", "3a", 0, 0, 0], ["K", "9e", 0.5, 0, 0], ["Li", "3b", 0, 0, 0.5], ["Pa", "9d", 0.5, 0, 0.5], ["S", "6c", 0, 0, 0.2348], ["S", "18h", 0.1624, 0.8376, 0.0996]]}}, "notes_on_the_results": {"notes": ["Through its 6 S, Li shares edges with 6 Pa. Through its 6 S, Pa shares edges with 2 Li and 4 Pa. That count leaves out K.", "The magnetic order is undecided, since the lowest states are too close to rank with confidence."]}, "run_times": {"relaxation_and_ground_state": ["The learned potential PET-MAD, first guess at the structure, which DFT may not use (16 atoms): 11 s on 4 vCPUs (AMD EPYC).", "r²SCAN+rVV10 single point, 2 runs (16 atoms): 16 s (108 k-points, light settings) and 28 s (25 k-points, spin-polarised) on 4 vCPUs (Intel Xeon).", "r²SCAN+rVV10 single point, 10 runs (spin-polarised): from 10 s (16 atoms, 256 k-points, light settings) to 5.4 min (64 atoms, 135 k-points) on 16 vCPUs, summing to 13 min.", "r²SCAN+rVV10 relaxation, 9 runs (spin-polarised): from 26 s (16 atoms, 100 k-points, 5 steps) to 9.6 min (32 atoms, 392 k-points, 2 steps) on 16 vCPUs (Intel Xeon), summing to 32 min.", "r²SCAN+rVV10 single point with band energies, 2 runs (16 atoms, 784 k-points, spin-polarised): 22 s (bands at 8 k-points) and 78 s (bands at 65 k-points) on 16 vCPUs.", "r²SCAN+rVV10 single point with density of states (16 atoms, 4×4×4 k-mesh, 8×8×8 k-mesh for the density of states, spin-polarised): 32 s on 16 vCPUs (AMD EPYC).", "r²SCAN+rVV10+SOC single point with density of states (16 atoms, 4×4×4 k-mesh, 8×8×8 k-mesh for the density of states): 93 s on 16 vCPUs (Intel Xeon).", "Together these used 13 vCPU-hours."]}}